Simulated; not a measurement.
{"formula": "Ba12Pt2Au5", "space_group": "C2/m", "property": "Bader charges", "method": {"name": "r²SCAN, with Bader's analysis of the density", "program": "our DFT code", "known_error": "In our tests on over 100 crystals, our DFT code's and VASP's mean charges of an element differed by 0.01 e in the median, and by about 0.3 e at most, in perchlorates, where our DFT code's match a calculation with all the electrons."}, "notes": ["Sites are numbered by element in the order of the structure's list, and are given only where an element's atoms differ by 0.05 e or more.", "A Bader charge is not an oxidation state: in a salt it's usually smaller, and in an alloy it also counts how the atoms share the space.", "Our own script averages the atoms' charges, and gives any maximum of the density on a bond between two like atoms of a non-metal or metalloid to those atoms.", "The values leave out spin–orbit coupling."], "caution": "Some of these results are doubtful; see the notes after them.", "values": {"mean_charges_e": null}, "structure": {"cell": {"a": 16.97, "b": 9.015, "c": 11.574, "beta": 107.44}, "sites": [["Ba", "4i", 0.0516, 0, 0.8356], ["Ba", "4i", 0.4667, 0, 0.1667], ["Ba", "8j", 0.1333, 0.2459, 0.515], ["Ba", "8j", 0.184, 0.2546, 0.1464], ["Pt", "4g", 0, 0.2465, 0], ["Au", "2c", 0, 0, 0.5], ["Au", "4i", 0.2583, 0, 0.0144], ["Au", "4i", 0.2954, 0, 0.6316]], "relaxed_in": "r²SCAN", "starting_structure": "a calculated one from the Alexandria database"}, "ground_state": {"method": "r²SCAN", "program": "our DFT code", "energy_above_hull_meV_per_atom": 45, "magnetic_order": "ferromagnetic", "kind_of_order_is_decided_in_this_method": false}, "notes_on_the_results": {"notes": ["A run for this analysis departs from the ground state's: a moment differs by 0.79 μB. So one of the two isn't converged, or they are in different states. For that reason its figures, which follow, don't count as the crystal's values.", "Bader charges, in e, as each element's mean: Ba +1.00, Pt −1.77 and Au −1.68.", "Where an element's atoms differ, their charges by site are: Ba1 +1.12, Ba2 +1.02, Ba3 +0.86, Ba4 +1.06, Au1 −1.91, Au2 −1.49 and Au3 −1.76.", "The atoms' regions have mean volumes, in Å³, of: Ba 40.8, Pt 44.1 and Au 53.2.", "The remaining notes are on the crystal's structure and ground state.", "The magnetic order is undecided, since no order with opposed spins was tried. DFT often gives a metal weak moments that the real one lacks, so this one's may not be real."]}, "run_times": {"this_property": ["Our DFT code, r²SCAN single point with Bader charges (19 atoms, 120 k-points, spin-polarised): 21 min on 16 vCPUs (Intel Xeon)."]}}